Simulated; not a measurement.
{"formula": "AgCuO2", "space_group": "C2", "property": "electric field gradients and quadrupole couplings", "method": {"name": "r²SCAN+U (U = 3 eV on Cu)", "program": "dft", "known_error": "In our tests on 74 crystals, none a known magnet or with a U, 83 quadrupole couplings lay typically 10% from the measured ones, but small ones can be far off, and in four salts with nearly degenerate d orbitals Fe's Mössbauer splittings were mostly 1.6 to 3 times too large."}, "notes": ["The gradients are for atoms at rest. Vzz is the tensor's principal value of largest size. A coupling is the size of eQVzz/h, for the isotope's tabulated quadrupole moment Q (Stone, IAEA, INDC(NDS)-0833, 2021). A site's number counts its element's sites in the structure's order.", "The gradients are those of the magnetic state, whose order, uneven filling of the orbitals or slight distortion can give a site a gradient or an asymmetry that the structure's symmetry forbids. Where it makes a site's atoms differ, the largest is given. An NQR line leaves out the hyperfine field of that order, which would split it.", "The remaining notes are on the crystal's structure and ground state.", "r²SCAN+U can choose the wrong magnetic order, or give one to a crystal that really has none.", "Where Cu is beyond divalent, the gap and the moments can be false: r²SCAN with a U gave both to LaCuO₃, whose films are paramagnetic metals (Wang et al., arXiv:2504.07369, 2025)."], "caution": "Some of these results are doubtful; see the notes after them.", "values": {"sites": {"Ag": {"Vzz_1e21_V_per_m2": 10.2, "asymmetry": 0.68}, "Cu": {"Vzz_1e21_V_per_m2": -5.24, "asymmetry": 0.09, "Vzz_axis": "at 87° to its shortest bond (to O)", "isotope": "63Cu", "quadrupole_coupling_size_MHz": 27.9, "highest_NQR_line_MHz": 14.0}, "O1": {"Vzz_1e21_V_per_m2": 1.58, "asymmetry": 0.62, "isotope": "17O", "quadrupole_coupling_size_MHz": 0.981, "highest_NQR_line_MHz": 0.276}, "O2": {"Vzz_1e21_V_per_m2": 2.21, "asymmetry": 0.62, "isotope": "17O", "quadrupole_coupling_size_MHz": 1.37, "highest_NQR_line_MHz": 0.385}, "O3": {"Vzz_1e21_V_per_m2": 1.32, "asymmetry": 0.8, "isotope": "17O", "quadrupole_coupling_size_MHz": 0.816, "highest_NQR_line_MHz": 0.223}}}, "structure": {"cell": {"a": 11.334, "b": 4.498, "c": 4.176, "beta": 109.89}, "sites": [["Ag", "4c", 0.1256, 0, 0.375], ["Cu", "4c", 0.1246, 0.5049, 0.8723], ["O", "2a", 0, 0.2822, 0], ["O", "2b", 0, 0.7074, 0.5], ["O", "4c", 0.2497, 0.2611, 0.2052]], "relaxed_in": "r²SCAN+U (U = 3 eV on Cu)", "starting_structure": "a calculated one from the Alexandria database"}, "ground_state": {"method": "r²SCAN+U", "program": "dft", "energy_above_hull_meV_per_atom": 36, "magnetic_order": "antiferromagnetic"}, "notes_on_the_results": {"notes": ["Among the atoms of Cu, Vzz lies along 2 different directions.", "By Löwdin's projections, Cu's d orbitals hold 9.31 electrons, and dxy + dx²−y² − (dxz + dyz)/2 − dz² is −0.54, with z along the axis of Vzz. These counts move charge from anions to cations, so they compare only between sites with like neighbours, and to about 0.03 electron. A positive imbalance makes Vzz more positive, but uneven p orbitals, which aren't counted, often outweigh it.", "Where the asymmetry is near 1, Vzz's sign and axis say little.", "The remaining notes are on the crystal's structure and ground state.", "The crystal's relaxation began in space group I4_122 with 8 atoms in the primitive cell, and didn't keep that symmetry.", "Another structure of this formula, one from the Materials Project in space group P2/m, lies 18 meV per atom below the crystal.", "The electrons with a U may settle in several states, and this is the lowest that a search found in this cell.", "The crystal has moments on Ag, which has no U, and in our tests on such compounds so narrow a gap in r²SCAN+U was typically a seventh of HSE06's."]}, "run_times": {"this_property": ["r²SCAN+U single point with electric field gradients (16 atoms, 240 k-points, spin-polarised): 31 s on 16 vCPUs (AMD EPYC).", "r²SCAN+U single point (16 atoms, 240 k-points, spin-polarised): 75 s on 16 vCPUs (Intel Xeon).", "Together these used 28 vCPU-minutes."]}}